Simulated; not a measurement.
{"formula": "In2AlCrO6", "space_group": "R3", "property": "electric field gradients and quadrupole couplings", "method": {"name": "r²SCAN+U (U = 1 eV on Cr)", "program": "dft", "known_error": "In our tests on 74 crystals, none a known magnet or with a U, 83 quadrupole couplings lay typically 10% from the measured ones, but small ones can be far off, and in four salts with nearly degenerate d orbitals Fe's Mössbauer splittings were mostly 1.6 to 3 times too large."}, "notes": ["The gradients are for atoms at rest. Vzz is the tensor's principal value of largest size. A coupling is the size of eQVzz/h, for the isotope's tabulated quadrupole moment Q (Stone, IAEA, INDC(NDS)-0833, 2021). A site's number counts its element's sites in the structure's order.", "Spin–orbit coupling is left out, which can move the gradients at and beside In. In our tests it moved some heavy elements' by next to nothing, and Bi's in Bi₂Se₃ by over half.", "The gradients are those of the magnetic state, whose order, uneven filling of the orbitals or slight distortion can give a site a gradient or an asymmetry that the structure's symmetry forbids. Where it makes a site's atoms differ, the largest is given. An NQR line leaves out the hyperfine field of that order, which would split it.", "The remaining notes are on the crystal's structure and ground state.", "In our tests on oxides, the gap in r²SCAN with a U missed measured ones by 0.5 eV on average, and was about as often too wide as too narrow.", "r²SCAN+U can choose the wrong magnetic order, or give one to a crystal that really has none."], "caution": "The crystal's structure or ground state is in some doubt; see the notes after the results.", "values": {"sites": {"In1": {"Vzz_1e21_V_per_m2": 8.53, "asymmetry": 0.0, "isotope": "115In", "quadrupole_coupling_size_MHz": 159, "highest_NQR_line_MHz": 26.6}, "In2": {"Vzz_1e21_V_per_m2": 11.0, "asymmetry": 0.0, "isotope": "115In", "quadrupole_coupling_size_MHz": 206, "highest_NQR_line_MHz": 34.3}, "Al": {"Vzz_1e21_V_per_m2": 0.23, "asymmetry": 0.0, "Vzz_axis": "along c", "isotope": "27Al", "quadrupole_coupling_size_MHz": 0.816, "highest_NQR_line_MHz": 0.245}, "Cr": {"Vzz_1e21_V_per_m2": 0.02, "asymmetry": 0.0, "isotope": "53Cr", "quadrupole_coupling_size_MHz": 0.072, "highest_NQR_line_MHz": 0.036}, "O1": {"Vzz_1e21_V_per_m2": -4.09, "asymmetry": 0.25, "isotope": "17O", "quadrupole_coupling_size_MHz": 2.53, "highest_NQR_line_MHz": 0.75}, "O2": {"Vzz_1e21_V_per_m2": -4.01, "asymmetry": 0.45, "isotope": "17O", "quadrupole_coupling_size_MHz": 2.48, "highest_NQR_line_MHz": 0.719}}}, "structure": {"cell": {"a": 5.201, "c": 13.564}, "sites": [["In", "3a", 0, 0, 0], ["In", "3a", 0, 0, 0.5], ["Al", "3a", 0, 0, 0.2175], ["Cr", "3a", 0, 0, 0.7161], ["O", "9b", 0.0572, 0.3388, 0.2875], ["O", "9b", 0.0652, 0.7106, 0.7908]], "relaxed_in": "r²SCAN+U (U = 1 eV on Cr)", "starting_structure": "a calculated one from the Alexandria database"}, "ground_state": {"method": "r²SCAN+U", "program": "dft", "energy_above_hull_meV_per_atom": 53, "magnetic_order": "ferromagnetic", "kind_of_order_is_decided_in_this_method": false}, "notes_on_the_results": {"notes": ["By Löwdin's projections, Al's p orbital along the axis of Vzz holds 0.43 electrons, and the two across it 0.43 each on average. These counts move charge from anions to cations, so they compare only between sites with like neighbours, and to about 0.03 electron. In our tests an imbalance of under 0.2 electron followed the gradient poorly.", "The remaining notes are on the crystal's structure and ground state.", "The magnetic order is undecided, since the lowest states are too close to rank with confidence.", "The gap depends on the order: in r²SCAN+U and on the same k-points, another state, with opposed spins and no net moment, has a gap that is 0.16 eV wider."]}, "run_times": {"this_property": ["r²SCAN+U single point with electric field gradients (10 atoms, 8×8×8 k-mesh, spin-polarised): 18 s on 16 vCPUs (AMD EPYC).", "r²SCAN+U single point (10 atoms, 8×8×8 k-mesh, spin-polarised): 20 s on 16 vCPUs (AMD EPYC).", "Together these used 10 vCPU-minutes."]}}